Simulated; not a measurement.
{"material": "amorphous SiO₂/largely crystalline HfO₂ with an oxide layer of 75% Sm and 25% Ti", "family": "dipole layers between amorphous silica and largely crystalline hafnia", "design": {"dopant": "Ti", "codopant": "Sm", "share": 75}, "added_cations_1e14_per_cm2": {"Sm": 5.44, "Ti": 1.81}, "method": "Learned potentials made this structure. NEP89 quenched the two films, and PET-MAD relaxed them, and then, with every mass set to 25 u, melted the middle of the stack at 5000 K, held it at 3200 K for 4.5 ps, cooled it to 1400 K in 9 ps and then to 100 K, and relaxed it. r²SCAN in our DFT code at 500 eV (PAW, Γ point, dipole correction) then relaxed it for up to 12 steps, towards 0.12 eV/Å. Atoms tagged 0 stayed where the potentials put them, and those tagged 2 moved as one body. The undoped stacks' and crystalline oxides' values were calculated beforehand in our DFT code, with the same PAW files. A threshold shift is the vacuum step of a blank, which is the same stack with a layer of HfO₂, less this stack's. The learned potential is poor for open 4f shells, so it melted Y in place of Sm, and only the DFT relaxation tells the two apart. There Sm is trivalent, with its 4f electrons held in the core, so their levels are left out of the gap.", "check_against_measurements": "This method missed its check: for six elements, differences between mean shifts were 0.32 V off, where 0.25 was allowed and predicting no change gives 0.44. That supports a large change's direction, and not its size. The other quantities are unchecked. No measured shift was compared for Sm. Measured with Ti alone, in other stacks: about +0.25 V for 1 nm of its oxide (Maeng et al., Applied Physics Letters 96, 082905, 2010).", "limits": "There is no silicon channel, gate metal or fixed charge, and the layer was put at the interface by hand. The potentials have no explicit long-range electrostatics. PET-MAD's energies favour large dipoles more than r²SCAN's do, so it probably exaggerates differences between layers. The slab's free faces can set its gap. The melt's height is fixed by an assumed volume for each oxide, which the added thickness mostly repeats.", "note": "This is one small glass. Its step scatters from glass to glass by 0.6 to 1.2 V, depending on the layer, so only the mean of many is a prediction. A state's shares are as our DFT code divides it among the atoms, and another division would give other shares.", "caution": "Some of these results are doubtful; see the notes after them.", "zero_of_the_shifts": "The blank only adds HfO₂ to HfO₂, which should shift nothing, yet its vacuum step lies 0.26 ± 0.05 V from that of the stack with no layer, for an unknown cause. So the zero of these shifts is unsure by about that much, and those from the blank were mostly more negative than the measured ones.", "threshold_shift_of_all_cells_V": {"mean": -0.375, "standard_error": 0.073, "cells": 128, "mean_from_the_stack_with_no_layer": -0.11}, "r2SCAN": {"vacuum_step_hafnia_less_silica_eV": -1.034, "slab_gap_eV": 2.22, "highest_filled_state_shares": {"O": 0.94, "Si": 0.0, "Hf": 0.06, "Sm": 0.0, "Ti": 0.0}, "lowest_empty_state_shares": {"O": 0.24, "Si": 0.02, "Hf": 0.01, "Sm": 0.01, "Ti": 0.72}, "threshold_shift_V": -0.641, "largest_force_left_eV_per_angstrom": 0.117, "dopants": {"Sm": {"effective_coordination_number": 5.27, "oxygen_bond_angstrom": 2.306, "share_of_its_oxygens_on_Si": 0.41, "share_of_its_oxygens_on_Hf": 0.66}, "Ti": {"effective_coordination_number": 4.68, "oxygen_bond_angstrom": 1.88, "share_of_its_oxygens_on_Si": 0.8, "share_of_its_oxygens_on_Hf": 0.2}}, "Si_O_Si_bridges": 40, "oxygens_on_one_Si": 16, "O_O_bonds": 0}, "structure_from_the_learned_potentials": {"cell_angstrom": [10.5, 10.5, 30.0], "elements": "O O O Si O O O Si Si Si O O O O Si O O O O O O O O O O Si Si O O O Si Si O Si O O Si O O O Si Si Si O Si O O Si O O O O O O O O Si O Si O O Si Si O Si O Si Si O Si O O O Hf O O Hf O O Hf O O O Hf O O Hf Hf Hf O O Hf Hf O O O Hf Hf O O O O O O O Hf O Hf Hf Hf O O O O O O O Hf O O Hf O O Hf O Hf O O O Hf Hf O Hf O O O O O O O O Hf Hf O Sm O O Sm O Sm O O Ti Sm O O O Sm O Sm Ti O O O O", "tags": "100111011010110110000010100110101110001000001010011100100010110000110111221221111112122221112211212222122111121212221111221121111111212112222121111111111111111111111", "positions_angstrom": [[6.129, 2.954, 20.332], [8.244, 7.063, 5.483], [1.873, 1.411, 7.302], [2.294, 3.769, 11.658], [9.507, 5.138, 14.344], [2.113, 6.171, 10.479], [1.326, 9.439, 7.571], [7.66, 5.934, 11.443], [10.178, 2.818, 9.953], [7.905, 9.722, 8.778], [7.368, 1.288, 12.597], [9.821, 8.393, 6.761], [9.154, 6.427, 11.849], [8.779, 6.022, 16.598], [4.308, 3.884, 6.691], [9.77, 0.296, 13.294], [3.633, 3.976, 10.794], [9.495, 9.501, 9.108], [7.973, 9.884, 5.568], [5.726, 4.216, 5.968], [7.394, 2.097, 5.835], [3.8, 10.243, 7.796], [9.138, 2.817, 13.5], [7.485, 3.846, 7.884], [7.432, 5.698, 9.857], [7.238, 3.66, 6.272], [0.405, 1.994, 7.051], [1.083, 3.279, 10.666], [7.451, 4.715, 12.562], [1.698, 5.361, 8.038], [6.6, 7.976, 13.15], [2.68, 9.256, 8.419], [2.543, 2.533, 12.686], [2.869, 9.404, 11.517], [9.424, 1.823, 11.015], [7.784, 0.582, 7.897], [1.443, 4.853, 6.508], [3.001, 4.612, 5.997], [2.154, 5.111, 12.639], [8.394, 4.509, 5.493], [8.338, 4.94, 8.742], [3.43, 1.327, 7.692], [1.965, 6.646, 8.977], [0.536, 7.417, 9.034], [6.452, 0.476, 13.762], [4.382, 4.26, 8.295], [9.377, 4.193, 9.745], [0.031, 8.687, 8.164], [7.431, 8.528, 7.74], [2.346, 9.54, 9.991], [4.075, 10.47, 11.664], [0.944, 5.52, 16.25], [0.649, 3.451, 6.415], [0.347, 5.81, 5.704], [6.994, 9.838, 10.049], [4.195, 2.248, 6.604], [9.213, 5.822, 6.019], [9.158, 5.789, 7.646], [9.033, 1.484, 12.562], [9.852, 1.128, 6.171], [6.672, 7.17, 11.758], [9.917, 4.993, 16.041], [8.248, 0.815, 6.344], [3.086, 7.684, 8.358], [8.273, 8.459, 6.324], [10.147, 2.132, 8.447], [2.071, 6.644, 12.028], [4.514, 3.329, 9.611], [3.798, 1.894, 9.164], [8.202, 4.087, 13.868], [3.168, 7.868, 11.969], [6.389, 9.567, 12.948], [9.207, 1.046, 22.241], [5.284, 9.883, 22.942], [1.938, 6.229, 20.877], [4.01, 2.74, 24.14], [5.483, 6.204, 22.629], [7.663, 8.977, 18.409], [9.59, 7.902, 21.784], [2.327, 4.13, 20.619], [4.568, 5.869, 16.086], [8.539, 3.731, 18.968], [0.341, 10.197, 20.274], [2.903, 7.766, 23.886], [2.695, 6.966, 18.133], [1.115, 4.416, 22.446], [5.377, 2.67, 22.599], [7.837, 1.004, 23.778], [0.446, 6.413, 22.429], [5.06, 6.39, 20.546], [4.16, 0.424, 18.641], [5.079, 2.383, 18.742], [2.663, 4.419, 23.749], [3.464, 9.721, 24.335], [8.966, 3.973, 21.861], [6.471, 7.94, 16.425], [0.045, 2.614, 22.706], [2.389, 0.732, 20.252], [6.082, 8.152, 23.431], [6.932, 5.991, 24.127], [3.869, 4.324, 22.104], [6.397, 4.389, 22.222], [5.119, 4.217, 18.035], [8.797, 9.525, 23.74], [1.209, 8.361, 22.977], [1.317, 7.493, 16.823], [0.996, 2.534, 20.771], [5.843, 9.787, 17.738], [6.692, 7.779, 19.946], [8.058, 7.625, 23.301], [2.827, 9.356, 20.367], [9.206, 2.673, 24.259], [3.504, 2.47, 16.967], [1.532, 2.749, 24.312], [1.633, 6.175, 24.19], [1.187, 0.758, 22.771], [4.425, 9.733, 16.286], [10.413, 10.095, 18.256], [1.408, 9.632, 16.849], [7.379, 6.627, 21.589], [10.294, 9.854, 22.178], [3.937, 7.794, 22.228], [6.192, 9.19, 21.166], [2.962, 0.586, 16.912], [6.221, 0.06, 24.517], [4.47, 7.747, 15.571], [7.011, 0.394, 15.217], [3.476, 2.517, 20.066], [5.927, 2.884, 10.171], [3.434, 7.521, 20.047], [7.451, 4.516, 20.323], [1.528, 1.047, 18.42], [7.969, 4.317, 23.625], [9.322, 10.046, 16.287], [6.5, 0.942, 22.213], [10.145, 8.048, 17.916], [9.869, 3.453, 16.496], [6.731, 2.756, 24.108], [9.362, 6.05, 23.637], [3.887, 0.944, 22.264], [4.088, 6.032, 24.148], [8.551, 8.188, 16.548], [2.762, 1.14, 23.91], [5.026, 1.245, 13.626], [5.9, 0.879, 10.866], [2.405, 0.758, 14.898], [0.832, 7.38, 12.791], [3.106, 4.606, 17.081], [1.733, 4.317, 18.773], [0.705, 9.742, 14.518], [5.273, 7.461, 13.861], [8.007, 7.715, 13.987], [9.696, 6.897, 13.528], [6.571, 5.408, 16.935], [2.509, 7.906, 15.249], [1.934, 10.102, 12.654], [5.029, 8.311, 18.827], [8.234, 1.696, 16.442], [7.363, 3.842, 15.215], [10.442, 2.951, 18.708], [3.215, 0.994, 13.271], [9.317, 1.197, 18.242], [7.186, 6.003, 18.956], [6.474, 1.256, 17.756], [10.238, 7.796, 15.18]]}, "structure_after_r2SCAN": {"cell_angstrom": [10.5, 10.5, 30.0], "elements": "O O O Si O O O Si Si Si O O O O Si O O O O O O O O O O Si Si O O O Si Si O Si O O Si O O O Si Si Si O Si O O Si O O O O O O O O Si O Si O O Si Si O Si O Si Si O Si O O O Hf O O Hf O O Hf O O O Hf O O Hf Hf Hf O O Hf Hf O O O Hf Hf O O O O O O O Hf O Hf Hf Hf O O O O O O O Hf O O Hf O O Hf O Hf O O O Hf Hf O Hf O O O O O O O O Hf Hf O Sm O O Sm O Sm O O Ti Sm O O O Sm O Sm Ti O O O O", "tags": "100111011010110110000010100110101110001000001010011100100010110000110111221221111112122221112211212222122111121212221111221121111111212112222121111111111111111111111", "positions_angstrom": [[6.19, 2.997, 20.431], [8.244, 7.063, 5.483], [1.873, 1.411, 7.302], [2.273, 3.786, 11.666], [9.566, 5.257, 14.355], [2.116, 6.186, 10.478], [1.326, 9.439, 7.571], [7.697, 6.014, 11.434], [10.175, 2.82, 9.946], [7.905, 9.722, 8.778], [7.436, 1.518, 12.719], [9.821, 8.393, 6.761], [9.204, 6.467, 11.833], [8.946, 6.089, 16.662], [4.308, 3.884, 6.691], [9.78, 0.453, 13.35], [3.594, 3.988, 10.778], [9.495, 9.501, 9.108], [7.973, 9.884, 5.568], [5.726, 4.216, 5.968], [7.394, 2.097, 5.835], [3.8, 10.243, 7.796], [9.346, 3.042, 13.314], [7.485, 3.846, 7.884], [7.461, 5.736, 9.852], [7.238, 3.66, 6.272], [0.405, 1.994, 7.051], [1.064, 3.274, 10.687], [7.467, 4.821, 12.579], [1.698, 5.361, 8.038], [6.685, 8.139, 13.074], [2.68, 9.256, 8.419], [2.561, 2.572, 12.71], [2.887, 9.427, 11.515], [9.394, 1.804, 10.966], [7.784, 0.582, 7.897], [1.443, 4.853, 6.508], [3.001, 4.612, 5.997], [2.122, 5.144, 12.624], [8.394, 4.509, 5.493], [8.338, 4.94, 8.742], [3.43, 1.327, 7.692], [1.965, 6.646, 8.977], [0.536, 7.417, 9.034], [6.529, 0.581, 13.783], [4.382, 4.26, 8.295], [9.383, 4.196, 9.734], [0.031, 8.687, 8.164], [7.431, 8.528, 7.74], [2.36, 9.561, 9.991], [4.114, 10.454, 11.689], [1.066, 5.617, 16.225], [0.649, 3.451, 6.415], [0.347, 5.81, 5.704], [7.019, 9.81, 10.06], [4.195, 2.248, 6.604], [9.213, 5.822, 6.019], [9.158, 5.789, 7.646], [9.094, 1.624, 12.559], [9.852, 1.128, 6.171], [6.711, 7.261, 11.725], [10.048, 5.082, 16.022], [8.248, 0.815, 6.344], [3.086, 7.684, 8.358], [8.273, 8.459, 6.324], [10.147, 2.132, 8.447], [2.079, 6.68, 12.018], [4.498, 3.345, 9.615], [3.798, 1.894, 9.164], [8.318, 4.184, 13.816], [3.193, 7.887, 11.954], [6.572, 9.742, 12.838], [9.354, 1.133, 22.269], [5.431, 9.969, 22.97], [2.087, 6.307, 20.915], [4.157, 2.827, 24.168], [5.63, 6.29, 22.657], [7.79, 9.054, 18.463], [9.735, 7.996, 21.805], [2.472, 4.207, 20.641], [4.75, 5.904, 16.038], [8.296, 3.724, 18.762], [0.469, 10.301, 20.306], [3.05, 7.852, 23.914], [2.831, 7.046, 18.159], [1.262, 4.503, 22.474], [5.524, 2.757, 22.627], [7.984, 1.09, 23.806], [0.593, 6.499, 22.457], [5.224, 6.439, 20.578], [4.249, 0.476, 18.711], [5.185, 2.432, 18.804], [2.81, 4.506, 23.777], [3.611, 9.807, 24.362], [9.095, 4.058, 21.793], [6.608, 8.011, 16.462], [0.192, 2.701, 22.734], [2.525, 0.796, 20.266], [6.23, 8.238, 23.459], [7.079, 6.077, 24.155], [4.016, 4.41, 22.132], [6.545, 4.475, 22.25], [5.179, 4.3, 18.181], [8.944, 9.611, 23.768], [1.356, 8.448, 23.004], [1.454, 7.559, 16.868], [1.137, 2.615, 20.82], [5.953, 9.841, 17.788], [6.847, 7.866, 19.994], [8.205, 7.712, 23.329], [2.913, 9.402, 20.387], [9.353, 2.76, 24.287], [3.728, 2.468, 16.972], [1.679, 2.836, 24.34], [1.781, 6.261, 24.218], [1.334, 0.844, 22.799], [4.521, 9.76, 16.363], [10.557, 10.165, 18.306], [1.528, 9.682, 16.882], [7.521, 6.725, 21.629], [10.442, 9.94, 22.206], [4.084, 7.88, 22.256], [6.296, 9.287, 21.178], [3.086, 0.623, 16.949], [6.368, 0.147, 24.545], [4.609, 7.802, 15.604], [7.016, 0.405, 15.252], [3.579, 2.587, 20.085], [5.932, 2.987, 10.163], [3.59, 7.593, 20.083], [7.497, 4.582, 20.332], [1.646, 1.133, 18.434], [8.116, 4.403, 23.653], [9.426, 10.094, 16.315], [6.647, 1.028, 22.241], [10.284, 8.121, 17.983], [10.028, 3.546, 16.489], [6.878, 2.842, 24.136], [9.509, 6.136, 23.665], [4.034, 1.03, 22.292], [4.235, 6.118, 24.176], [8.672, 8.237, 16.647], [2.91, 1.226, 23.938], [5.082, 1.297, 13.587], [5.968, 0.936, 10.91], [2.544, 0.79, 14.921], [0.869, 7.473, 12.773], [3.194, 4.627, 17.016], [1.83, 4.398, 18.812], [0.737, 9.802, 14.557], [5.348, 7.744, 13.842], [8.083, 7.852, 13.898], [9.732, 7.009, 13.509], [6.741, 5.376, 17.003], [2.641, 7.925, 15.291], [1.956, 10.17, 12.626], [5.163, 8.363, 18.874], [8.307, 1.785, 16.462], [7.509, 3.838, 15.157], [10.412, 3.087, 18.838], [3.262, 1.024, 13.264], [9.429, 1.232, 18.296], [7.39, 6.125, 19.027], [6.561, 1.299, 17.821], [10.288, 7.81, 15.202]]}, "notes_on_the_results": {"known_limit": "Where our DFT code holds a lanthanide's 4f shell in the core, it uses pslibrary's PAW files with an added f projector. That projector was set by agreement with VASP, so a repeat in VASP isn't wholly independent. "}, "run_times": ["melt and quench of 2 cells with the learned potential PET-MAD, 64 runs (165 atoms): 2,816 to 5,030 s each on 4 vCPUs (AMD EPYC, Intel Xeon).", "r²SCAN relaxation in our DFT code, 128 runs (165 atoms): 167 to 1,316 s each on 16 vCPUs (AMD EPYC, Intel Xeon).", "HSE06 single point in our DFT code, 4 runs (165 atoms): 504 to 948 s each on 16 vCPUs (AMD EPYC, Intel Xeon)."]}